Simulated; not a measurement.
{"formula": "CrTiN", "space_group": "P4/nmm", "property": "relaxed structure and formation energy", "method": {"name": "r²SCAN", "program": "dft", "known_error": "On magnetic metals in our tests, it missed measured formation enthalpies by 0.08 eV per atom and volumes by 2% on average. Its competing phases and elements may have used any of our builds. Put on one zero, their energies agreed within 0.13 meV per atom in nine of ten, but about one magnetic run in fifty ended in another state."}, "notes": ["A learned potential took the relaxation's first steps, and DFT finished it. No distortion of lower symmetry was looked for, except any that an order of spins or orbitals brings, so the crystal may be unstable against one.", "The hull is built from a list of measured and predicted phases of these elements, in the same method. Most of those were relaxed by a learned potential and then loosely by DFT, which in a few left the potential's cell as it was.", "In our tests the cohesive energies of 22 transition metals missed by 0.4 eV per atom on average, and a compound carries its elements' errors in proportion.", "The states at the Fermi level are averaged over about 0.1 eV.", "Our list of phases has no other structure of this formula, so none was compared.", "r²SCAN can give a metal moments that are too large, or that the real one lacks, and can choose the wrong order.", "r²SCAN puts the magnetic metals Cr, Fe and Co too low in energy beside many of their compounds, so this crystal's energy above the hull may be too high."], "values": {"formation_energy_eV_per_atom": -1.237, "energy_above_hull_meV_per_atom": 58, "cohesive_energy_eV_per_atom": 5.56, "band_gap_eV": 0.0, "states_at_fermi_level_per_eV_per_atom": 0.24, "unenhanced_sommerfeld_coefficient_mJ_per_K2_per_mol_of_atoms": 0.56, "density_g_per_cm3": 5.87, "volume_Å3_per_atom": 10.73, "magnetic_order": "antiferromagnetic", "kind_of_order_is_decided_in_this_method": true, "net_moment_μB_per_formula_unit": 0.0, "dimensions_of_bonding": 3, "is_polar": false, "nearest_neighbours_Å": {"Cr–N": 1.96, "Ti–N": 2.06}, "neighbours": {"Cr": "1 N at 1.96 Å, 8 Cr (4 at 2.45 and 4 at 2.99 Å) and 5 Ti (4 at 2.88 and 1 at 3.18 Å)", "Ti": "5 N (1 at 2.06 and 4 at 2.11 Å), 5 Cr (4 at 2.88 and 1 at 3.18 Å) and 8 Ti (4 at 2.96 and 4 at 2.99 Å)", "N": "1 Cr at 1.96 Å and 5 Ti (1 at 2.06 and 4 at 2.11 Å) [NCrTi₅ octahedron]"}, "lowest_mixture_of_other_formulas": [{"formula": "TiN", "space_group": "Fm-3m", "share_of_atoms": 0.667, "formation_energy_eV_per_atom": -1.943, "structure_is_from": "the Materials Project"}, {"formula": "Cr", "share_of_atoms": 0.333}], "energy_above_that_mixture_meV_per_atom": 58}, "structure": {"origin_choice": 2, "cell": {"a": 2.991, "c": 7.201}, "sites": [["Cr", "2c", 0.25, 0.25, 0.0856], ["Ti", "2c", 0.25, 0.25, 0.6436], ["N", "2c", 0.25, 0.25, 0.3581]], "relaxed_in": "r²SCAN", "before_relaxation": {"source": "a calculated one from the Alexandria database", "space_group": "P4/nmm", "origin_choice": 2, "cell": {"a": 2.971, "c": 7.124}, "sites": [["Cr", "2c", 0.25, 0.25, 0.0797], ["Ti", "2c", 0.25, 0.25, 0.654], ["N", "2c", 0.25, 0.25, 0.3564]]}}, "notes_on_the_results": {"notes": ["Through its 5 N, Ti shares edges with 8 Ti, and corners with 4 Ti (Ti–N–Ti 179°). That count leaves out Cr.", "The formation energy is relative to antiferromagnetic bcc Cr, ω-Ti (lower in r²SCAN than its usual form) and N₂ molecules.", "The relaxed crystal is itself among the listed phases, one from Alexandria.", "Its electrons could fill whole bands, but these overlap the next by at least 1.55 eV."]}, "run_times": {"relaxation_and_ground_state": ["The learned potential PET-OMat, first guess at the structure, which DFT may not use (6 atoms): 16 s on 4 vCPUs (Intel Xeon).", "r²SCAN single point, 25 runs: from 6 s (6 atoms, 784 k-points, light settings) to 29 s (12 atoms, 324 k-points, spin-polarised, light settings) on 4 vCPUs (AMD EPYC), summing to 5.5 min.", "r²SCAN single point, 11 runs (spin-polarised): from 10 s (12 atoms, 400 k-points, light settings) to 64 s (24 atoms, 250 k-points, light settings) on 16 vCPUs (AMD EPYC), summing to 3.7 min.", "r²SCAN relaxation, 3 runs (6 atoms, spin-polarised): from 14 s (600 k-points, 8 steps) to 31 s (600 k-points, 9 steps) on 4 vCPUs (AMD EPYC), summing to 71 s.", "r²SCAN relaxation, 6 runs: from 10 s (6 atoms, 1,440 k-points, 7 steps) to 17 s (12 atoms, 676 k-points, spin-polarised, 5 steps) on 16 vCPUs (AMD EPYC), summing to 82 s.", "r²SCAN single point with band energies (12 atoms, 676 k-points, bands at 175 k-points, spin-polarised): 20 s on 16 vCPUs (AMD EPYC).", "Together these used 1.9 vCPU-hours."]}}